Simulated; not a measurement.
{"subject": "A step of wet etching: the Ge–Ge bond of Ge(GeH₃)₂(OH)–GeH₃, attacked in water by F⁻ with NH₄⁺, with 3 further water molecules", "context": "The cluster is a free molecule that stands for one site of germanium, with no lattice to hold it. The etchant is met in ammonium fluoride. Clusters and etchants are crossed systematically, so this needn't be a workable etch, and one step's rate isn't a film's etch rate.", "cluster_smiles": "[OH][Ge:1]([GeH3])([GeH3])[GeH3:2]", "etchant_smiles": "[F-:3].[NH4+]", "numbered_atoms": "1 is the centre, 2 leaves it, and 3 or an atom like it attacks. Protons on N, O, S and halogens are free to move, so the names are of the starting forms.", "total_charge": 0, "method": {"search": "A learned potential (OrbMol-v2), with a correction for the solvent that we fitted to DFT, searched at random for the complexes, intermediates and saddles, with protons passing directly or by way of the other molecules. It kept only paths on which the named etchant breaks the named bond, though a water may bind the centre too, and which leave the cluster's other bonds whole. So an attack by another of the molecules, on another bond or on a capping group may be faster. Most of that search ran on a quicker network that we taught to copy the potential, which then refined the lowest. All structures are closed shells, so no path by way of radicals, or of the solid's own electrons and holes, was searched.", "structures_and_vibrations": "B3LYP-D4 in PySCF, in a C-PCM continuum of water with SMD's radii (but at least 2 Å for metals), then converged the lowest candidates, followed each saddle downhill to both its ends by relaxations in short steps, and gave the vibrations, by differences of its forces. Its basis is def2-SVP on H to F, and def2-TZVP on heavier atoms without the main groups' f functions, with diffuse functions on N, chalcogens and halogens. Every structure, vibration and energy here is from DFT or beyond. ", "energies": "Final energies are single points by PySCF, in the def2-TZVPD basis with density fitting, in SMD's continuum of water at 25 °C, with SMD18's radii for Br and I and at least 2 Å for each metal. Elements past Kr have def2's scalar-relativistic core potentials, and there is no other relativity, no spin–orbit coupling and no counterpoise correction. The second continuum is C-PCM, with 1.2 times the van der Waals radii (1.32 Å for H, and at least 2.4 Å for metals) and no surface tensions. The values in a vacuum are on the same structures. There most ions with two or more negative charges don't bind their last electrons, which only the basis holds in. CCSD(T) is a composite estimate of its basis limit in a vacuum, with ωB97M-V's solvation energy added: Hartree–Fock in quadruple zeta, MP2's correlation extrapolated from triple and quadruple zeta (both by PySCF), and Psi4's DLPNO-CCSD(T) less its local MP2 in triple zeta, with its normal cut-offs, but for a tight one on pairs and looser ones on triples. The bases are jun-cc-pV(n+d)Z for H, B to F and Al to Cl, cc-pwCVnZ for the d block, and aug-cc-pwCVnZ less its highest diffuse shell for the heavier p block, with core potentials from Cu on. The d block's outer cores and the heavier p block's d shells are correlated, and other cores are frozen. On 14 small reactions of ours, the local approximation was 0.014 eV (0.6% of their mean size) from canonical CCSD(T) on average, and at most 0.04 eV (3%), and bound every complex a little too weakly.", "charges_and_bond_orders": "Charges, Wiberg's bond orders (both in intrinsic atomic orbitals) and frontier levels are ωB97M-V's in SMD. Atoms are numbered by their lines in that point's own structure, and angles are in degrees.", "free_energies": "A free energy adds to each method's energy the zero-point and thermal terms of a rigid rotor and harmonic oscillator, with Grimme's free-rotor entropy for soft modes, at 1 mol/L. Each state is the lowest arrangement that was found for it, with no symmetry number or entropy of conformers, so values are for one bond. Changes of conformer and of hydrogen bonds, the moves of protons away from an intermediate's centre or within the reactants' and products' complexes, and a metal's uptake of water are all taken to be fast.", "barriers_and_rates": "The barrier is the largest rise in free energy along the path, from the separate reactants, their complex, or any intermediate that is reached before that rise's top. B3LYP-D4, with estimated thermal terms, judges which minima off the path are so reached. But where such a minimum seemed deep enough to raise the barrier, and its way in lay within about 30 kJ/mol of that top, ωB97M-V at 25 °C settles it for all methods. Every method's barrier is along the path that is lowest by ωB97M-V, which needn't be its own lowest. Rates are Eyring's, with no tunnelling or recrossing. The continuum is that of pure water at 25 °C at every temperature, which is a rough stand-in for a hot or concentrated bath, and its own entropy is counted in the energy. Bringing molecules together costs a gas's entropy here, so a barrier from the separate reactants probably grows too fast with temperature, by roughly 15 kJ/mol in 100 K, and these rates give no reliable activation energy."}, "known_errors": "These calculations missed their check against measurements, in every method. On 31 measured rates of molecules in water, ωB97M-V's barriers are 13 kJ/mol (17%) off on average, which is over a hundredfold in rate. It orders 49 of 53 clearly different pairs of molecules' rates rightly, but its differences are about as far off as the measured ones are large. Against 19 etch rates of Si, Ge and their compounds, each taken as one site's barrier, it's 27 kJ/mol (30%) off, and orders only 16 of 21 clear pairs rightly, so it doesn't predict selectivities. Its 22 activation energies are 30 kJ/mol (51%) too low on average. No molecule tested an oxidation, fluoride's attack on Si, or any bond of Si or Ge but Si–O, and nothing tested HfO₂, ZrO₂, a low-k film or any III–V compound but AlN. For bonds of Ge, ωB97M-V rightly makes SiGe slower than Si in TMAH, but with a barrier 40 kJ/mol (46%) too high. That of Ge in H₂O₂ is 57 (83%) too high, which wrongly makes it slower than Si there, though it really etches far faster. In our own tests, three new searches in place of the one, with an earlier and less thorough way of following them up, moved 102 barriers by 4 kJ/mol (6%) on average, 13 of them by over 10, and by at most 26. Converging and vibrating the structures again in a triple-zeta basis on every atom moved 21 smaller cases' barriers by 1.2 kJ/mol (1.4%) on average, and by at most 4. The forces leave out the grid's response. Adding it, on a finer grid, moved 34 structures' free energies by 0.3 kJ/mol on average (0.4% of a typical barrier), and by at most 3.", "separate_reactants": {"about": "The zero of every level is the cluster alone at 1 mol/L, and the etchant together with its waters at 1 mol/L, each in the continuum. That leaves out the coming together of F⁻ and NH₄⁺ from a dilute bath, whose free energy is −6 kJ/mol by ωB97M-V at 1 mol/L, from three waters round each. The etchant's waters are arranged as in a further search, for forms with fewer hydrogen bonds, whose softer vibrations lower the free energy. ", "cluster": {"centre": "Ge2", "centre's_charge": 0.46, "centre's_neighbours": [{"atoms": "Ge2–Ge5", "group": "GeH₃, which leaves", "length_ang": 2.448, "bond_order": 0.95, "charge": 0.26}, {"atoms": "Ge2–O1", "group": "OH", "length_ang": 1.853, "bond_order": 0.73, "charge": -0.89, "hydrogen_bonds_accepted": 0, "angle_from_the_leaving_atom": 108}, {"atoms": "Ge2–Ge3", "group": "GeH₃", "length_ang": 2.44, "bond_order": 0.97, "charge": 0.28, "angle_from_the_leaving_atom": 113}, {"atoms": "Ge2–Ge4", "group": "GeH₃", "length_ang": 2.448, "bond_order": 0.95, "charge": 0.26, "angle_from_the_leaving_atom": 112}], "highest_filled_eV": -8.948, "lowest_empty_eV": 0.971}, "etchant_with_its_waters": {"molecules": "F⁻ + NH₄⁺ + 3 H₂O", "highest_filled_eV": -11.274, "imaginary_modes_counted_as_real_per_cm": ["50i", "33i", "23i", "15i"]}}, "mechanism": "direct: no adduct of the new group was found to lie on the path", "lowest_path_found": [{"point": "the reactants' complex", "molecules": "Ge₄H₁₀O + F⁻ + NH₄⁺ + 3 H₂O", "free_energy_at_25_C_kJ_per_mol": {"ωB97M-V": 36.9, "PBE0-D3(BJ)": 29.2, "r²SCAN-D4": 30.6, "LC-ωPBE-D3(BJ)": 37.7, "ωB97M-V in C-PCM": 39.4}, "energy_without_thermal_terms_by_ωB97M-V_kJ_per_mol": -48.9, "centre": "Ge2", "centre's_charge": 0.45, "centre's_neighbours": [{"atoms": "Ge2–Ge5", "group": "GeH₃, which leaves", "length_ang": 2.448, "bond_order": 0.96, "charge": 0.26}, {"atoms": "Ge2–O1", "group": "OH", "length_ang": 1.845, "bond_order": 0.73, "charge": -0.86, "hydrogen_bonds_accepted": 1, "angle_from_the_leaving_atom": 109}, {"atoms": "Ge2–Ge3", "group": "GeH₃", "length_ang": 2.445, "bond_order": 0.96, "charge": 0.26, "angle_from_the_leaving_atom": 113}, {"atoms": "Ge2–Ge4", "group": "GeH₃", "length_ang": 2.447, "bond_order": 0.95, "charge": 0.26, "angle_from_the_leaving_atom": 111}]}, {"point": "held point 1", "what": "No lower saddle was found for this part, in which Ge2–F6 forms and Ge2–Ge5 breaks. In its place this is the structure relaxed with Ge2–Ge5 held apart, from which DFT falls to the bonded side when it's let go.", "force_left_on_that_bond_eV_per_ang": 0.14, "free_energy_at_25_C_kJ_per_mol": {"ωB97M-V": 124.5, "PBE0-D3(BJ)": 131.9, "r²SCAN-D4": 129.7, "LC-ωPBE-D3(BJ)": 150.4, "ωB97M-V in C-PCM": 128.3}, "energy_without_thermal_terms_by_ωB97M-V_kJ_per_mol": 50.9, "centre": "Ge2", "centre's_charge": 0.92, "centre's_neighbours": [{"atoms": "Ge2–Ge5", "group": "GeH₃, which leaves", "length_ang": 3.995, "bond_order": 0.04, "charge": -0.43}, {"atoms": "Ge2–O1", "group": "OH", "length_ang": 1.834, "bond_order": 0.74, "charge": -0.81, "hydrogen_bonds_accepted": 2, "angle_from_the_leaving_atom": 83}, {"atoms": "Ge2–Ge3", "group": "GeH₃", "length_ang": 2.452, "bond_order": 0.94, "charge": 0.3, "angle_from_the_leaving_atom": 76}, {"atoms": "Ge2–Ge4", "group": "GeH₃", "length_ang": 2.449, "bond_order": 0.94, "charge": 0.29, "angle_from_the_leaving_atom": 75}, {"atoms": "Ge2–F6", "group": "F", "length_ang": 1.846, "bond_order": 0.54, "charge": -0.58, "hydrogen_bonds_accepted": 1, "angle_from_the_leaving_atom": 177}], "other_imaginary_modes_counted_as_real_per_cm": ["15i"]}, {"point": "intermediate 1", "what": "an intermediate with the bond broken and a new group on the centre", "molecules": "Ge₃H₇OF + GeH₃⁻ + NH₄⁺ + 3 H₂O", "free_energy_at_25_C_kJ_per_mol": {"ωB97M-V": 119.8, "PBE0-D3(BJ)": 122.4, "r²SCAN-D4": 118.4, "LC-ωPBE-D3(BJ)": 144.7, "ωB97M-V in C-PCM": 119.1}, "energy_without_thermal_terms_by_ωB97M-V_kJ_per_mol": 48.2, "centre": "Ge2", "centre's_charge": 0.92, "centre's_neighbours": [{"atoms": "Ge2–Ge5", "group": "GeH₃, which leaves", "length_ang": 4.341, "bond_order": 0, "charge": -0.38}, {"atoms": "Ge2–O1", "group": "OH", "length_ang": 1.805, "bond_order": 0.81, "charge": -0.83, "hydrogen_bonds_accepted": 1, "angle_from_the_leaving_atom": 45}, {"atoms": "Ge2–Ge3", "group": "GeH₃", "length_ang": 2.451, "bond_order": 0.94, "charge": 0.29, "angle_from_the_leaving_atom": 72}, {"atoms": "Ge2–Ge4", "group": "GeH₃", "length_ang": 2.444, "bond_order": 0.95, "charge": 0.3, "angle_from_the_leaving_atom": 151}, {"atoms": "Ge2–F6", "group": "F", "length_ang": 1.865, "bond_order": 0.51, "charge": -0.57, "hydrogen_bonds_accepted": 2, "angle_from_the_leaving_atom": 91}]}, {"point": "saddle 1", "what": "Between the two ends of its descents, H11 moves from O1 to Ge5.", "unstable_mode_per_cm": "1401i", "that_mode_mostly_changes": ["O1–H11", "Ge5–H11"], "free_energy_at_25_C_kJ_per_mol": {"ωB97M-V": 142.7, "PBE0-D3(BJ)": 136.5, "r²SCAN-D4": 123.6, "LC-ωPBE-D3(BJ)": 155.4, "ωB97M-V in C-PCM": 134.9}, "energy_without_thermal_terms_by_ωB97M-V_kJ_per_mol": 79.2, "centre": "Ge2", "centre's_charge": 0.94, "centre's_neighbours": [{"atoms": "Ge2–Ge5", "group": "GeH₄, which leaves", "length_ang": 4.178, "bond_order": 0, "charge": -0.09}, {"atoms": "Ge2–O1", "group": "O", "length_ang": 1.778, "bond_order": 0.88, "charge": -0.89, "hydrogen_bonds_accepted": 3, "angle_from_the_leaving_atom": 42}, {"atoms": "Ge2–Ge3", "group": "GeH₃", "length_ang": 2.451, "bond_order": 0.93, "charge": 0.26, "angle_from_the_leaving_atom": 70}, {"atoms": "Ge2–Ge4", "group": "GeH₃", "length_ang": 2.455, "bond_order": 0.93, "charge": 0.26, "angle_from_the_leaving_atom": 141}, {"atoms": "Ge2–F6", "group": "F", "length_ang": 1.849, "bond_order": 0.53, "charge": -0.6, "hydrogen_bonds_accepted": 1, "angle_from_the_leaving_atom": 111}], "other_changing_bonds": [{"atoms": "O1–H11", "length_ang": 1.28, "bond_order": 0.35}, {"atoms": "Ge5–H11", "length_ang": 1.812, "bond_order": 0.58}]}, {"point": "the products' complex", "molecules": "Ge₃H₇OF + GeH₄ + NH₃ + 3 H₂O", "free_energy_at_25_C_kJ_per_mol": {"ωB97M-V": 44.8, "PBE0-D3(BJ)": 58.6, "r²SCAN-D4": 50.0, "LC-ωPBE-D3(BJ)": 54.1, "ωB97M-V in C-PCM": 43.1}, "energy_without_thermal_terms_by_ωB97M-V_kJ_per_mol": -11.8, "centre": "Ge2", "centre's_charge": 0.94, "centre's_neighbours": [{"atoms": "Ge2–Ge5", "group": "GeH₄, which leaves", "length_ang": 4.062, "bond_order": 0, "charge": 0.39}, {"atoms": "Ge2–O1", "group": "OH", "length_ang": 1.798, "bond_order": 0.81, "charge": -0.85, "hydrogen_bonds_accepted": 1}, {"atoms": "Ge2–Ge3", "group": "GeH₃", "length_ang": 2.444, "bond_order": 0.94, "charge": 0.29}, {"atoms": "Ge2–Ge4", "group": "GeH₃", "length_ang": 2.455, "bond_order": 0.93, "charge": 0.27}, {"atoms": "Ge2–F6", "group": "F", "length_ang": 1.844, "bond_order": 0.54, "charge": -0.59, "hydrogen_bonds_accepted": 1}]}], "barrier": {"at_25_C_kJ_per_mol": {"ωB97M-V": 142.7, "PBE0-D3(BJ)": 136.5, "r²SCAN-D4": 129.7, "LC-ωPBE-D3(BJ)": 155.4, "ωB97M-V in C-PCM": 134.9}, "range_over_the_methods_kJ_per_mol": 25.7, "that_range_as_percent_of_ωB97M-V's_barrier": 18, "by_ωB97M-V_it_runs": "from the separate reactants to saddle 1", "its_parts_by_ωB97M-V_kJ_per_mol": {"energy_in_a_vacuum": 2.4, "the_continuum": 76.8, "zero_point_energy": -2.3, "thermal_enthalpy": -6.0, "minus_T_times_entropy": 71.9}, "the_same_rise_by_the_structures'_B3LYP-D4_kJ_per_mol": 141.6}, "rates": [{"celsius": 25, "barrier_by_ωB97M-V_kJ_per_mol": 142.7, "log10_of_the_rate_per_second_with_1_mol_per_L_of_etchant_with_its_parts_together": {"ωB97M-V": -12.2, "PBE0-D3(BJ)": -11.1, "r²SCAN-D4": -9.9, "LC-ωPBE-D3(BJ)": -14.4, "ωB97M-V in C-PCM": -10.8}}, {"celsius": 80, "barrier_by_ωB97M-V_kJ_per_mol": 155.1, "log10_of_the_rate_per_second_with_1_mol_per_L_of_etchant_with_its_parts_together": {"ωB97M-V": -10.1, "PBE0-D3(BJ)": -9.1, "r²SCAN-D4": -8.1, "LC-ωPBE-D3(BJ)": -12.0, "ωB97M-V in C-PCM": -8.9}}], "another_path": {"mechanism": "associative: the centre takes a new group, and the bond breaks afterwards", "points": ["the reactants' complex", {"point": "held point 2", "what": "No lower saddle was found for this part, in which Ge2–F6 forms. In its place this is the structure relaxed with Ge2–F6 held apart, from which DFT falls to the bonded side when it's let go.", "force_left_on_that_bond_eV_per_ang": 0.12, "free_energy_at_25_C_kJ_per_mol": {"ωB97M-V": 77.1, "PBE0-D3(BJ)": 76.2, "r²SCAN-D4": 76.8, "LC-ωPBE-D3(BJ)": 77.2, "ωB97M-V in C-PCM": 71.8}, "energy_without_thermal_terms_by_ωB97M-V_kJ_per_mol": 0.3, "centre": "Ge2", "centre's_charge": 0.43, "centre's_neighbours": [{"atoms": "Ge2–Ge5", "group": "GeH₃, which leaves", "length_ang": 2.447, "bond_order": 0.95, "charge": 0.27}, {"atoms": "Ge2–O1", "group": "OH", "length_ang": 1.875, "bond_order": 0.68, "charge": -0.85, "hydrogen_bonds_accepted": 1, "angle_from_the_leaving_atom": 105}, {"atoms": "Ge2–Ge3", "group": "GeH₃", "length_ang": 2.45, "bond_order": 0.96, "charge": 0.28, "angle_from_the_leaving_atom": 113}, {"atoms": "Ge2–Ge4", "group": "GeH₃", "length_ang": 2.442, "bond_order": 0.97, "charge": 0.28, "angle_from_the_leaving_atom": 119}, {"atoms": "Ge2–F6", "group": "F", "length_ang": 3.366, "bond_order": 0, "charge": -0.81, "hydrogen_bonds_accepted": 1, "angle_from_the_leaving_atom": 67}], "other_imaginary_modes_counted_as_real_per_cm": ["24i"]}, {"point": "intermediate 2", "what": "an adduct", "molecules": "Ge₄H₁₀OF⁻ + NH₄⁺ + 3 H₂O", "free_energy_at_25_C_kJ_per_mol": {"ωB97M-V": 55.7, "PBE0-D3(BJ)": 58.1, "r²SCAN-D4": 55.3, "LC-ωPBE-D3(BJ)": 59.4, "ωB97M-V in C-PCM": 48.4}, "energy_without_thermal_terms_by_ωB97M-V_kJ_per_mol": -18.7, "centre": "Ge2", "centre's_charge": 0.47, "centre's_neighbours": [{"atoms": "Ge2–Ge5", "group": "GeH₃, which leaves", "length_ang": 2.437, "bond_order": 0.96, "charge": 0.27}, {"atoms": "Ge2–O1", "group": "OH", "length_ang": 1.981, "bond_order": 0.51, "charge": -0.83, "hydrogen_bonds_accepted": 2, "angle_from_the_leaving_atom": 98}, {"atoms": "Ge2–Ge3", "group": "GeH₃", "length_ang": 2.434, "bond_order": 0.96, "charge": 0.28, "angle_from_the_leaving_atom": 119}, {"atoms": "Ge2–Ge4", "group": "GeH₃", "length_ang": 2.433, "bond_order": 0.97, "charge": 0.28, "angle_from_the_leaving_atom": 118}, {"atoms": "Ge2–F6", "group": "F", "length_ang": 2.25, "bond_order": 0.21, "charge": -0.71, "hydrogen_bonds_accepted": 1, "angle_from_the_leaving_atom": 85}]}, {"point": "saddle 2", "what": "Between the two ends of its descents, Ge2–Ge5 breaks.", "unstable_mode_per_cm": "33i", "that_mode_mostly_changes": ["Ge2–Ge5"], "free_energy_at_25_C_kJ_per_mol": {"ωB97M-V": 132.0, "PBE0-D3(BJ)": 134.1, "r²SCAN-D4": 132.1, "LC-ωPBE-D3(BJ)": 154.3, "ωB97M-V in C-PCM": 124.5}, "energy_without_thermal_terms_by_ωB97M-V_kJ_per_mol": 61.5, "centre": "Ge2", "centre's_charge": 0.95, "centre's_neighbours": [{"atoms": "Ge2–Ge5", "group": "GeH₃, which leaves", "length_ang": 3.727, "bond_order": 0.07, "charge": -0.39}, {"atoms": "Ge2–O1", "group": "OH", "length_ang": 1.836, "bond_order": 0.69, "charge": -0.81, "hydrogen_bonds_accepted": 2, "angle_from_the_leaving_atom": 64}, {"atoms": "Ge2–Ge3", "group": "GeH₃", "length_ang": 2.452, "bond_order": 0.93, "charge": 0.27, "angle_from_the_leaving_atom": 83}, {"atoms": "Ge2–Ge4", "group": "GeH₃", "length_ang": 2.452, "bond_order": 0.93, "charge": 0.28, "angle_from_the_leaving_atom": 84}, {"atoms": "Ge2–F6", "group": "F", "length_ang": 1.817, "bond_order": 0.59, "charge": -0.6, "hydrogen_bonds_accepted": 0, "angle_from_the_leaving_atom": 160}]}, "intermediate 1", "saddle 1", "the products' complex"], "barrier_at_25_C_kJ_per_mol": {"ωB97M-V": 142.7, "PBE0-D3(BJ)": 136.5, "r²SCAN-D4": 132.1, "LC-ωPBE-D3(BJ)": 155.4, "ωB97M-V in C-PCM": 134.9}}, "net_reaction": {"about": "That bond's reaction with the neutral reagent, between separate molecules in the continuum with no explicit water, each at 1 mol/L but for water, which is pure. Against eight measured equilibria, ωB97M-V's net reactions are 28 kJ/mol (109%) too favourable for the four in which HF replaces a borate's OH, and 6 (47%) off on average for the rest. Against the NBS tables (Wagman et al., J. Phys. Chem. Ref. Data 11, Suppl. 2, 1982), ωB97M-V in SMD hydrates a lone HF 14 kJ/mol (43%) too weakly, and a water 4 kJ/mol (16%) too strongly, which by itself makes the side with HF too high.", "smiles": "F + [OH][Ge]([GeH3])([GeH3])[GeH3] >> [GeH4] + [OH][Ge]([F])([GeH3])[GeH3]", "free_energy_at_25_C_kJ_per_mol": {"ωB97M-V": -46.5, "PBE0-D3(BJ)": -30.5, "r²SCAN-D4": -45.5, "LC-ωPBE-D3(BJ)": -39.6, "CCSD(T)": -34.5, "ωB97M-V in C-PCM": -42.4}, "energy_without_thermal_terms_by_ωB97M-V_kJ_per_mol": -36.5}, "other_saddles_or_held_points": {"about": "These are the structures' own B3LYP-D4 energies, with no thermal terms, above the reactants' complex. None is on the paths above.", "list": [{"between": ["the reactants' complex", "an adduct"], "is_a_saddle": true, "energy_kJ_per_mol": 83.3, "changing_bonds_ang": ["O–H 1.39", "Ge–N 2.90", "F–H 1.02"]}]}, "starts_in_the_search": 9452, "series": ["Ge–GeH₃, with OH or GeH₃ on the centre, in which what changes is the number of GeH₃ groups on the centre", "Ge(OH)–GeH₃, with SiH₃ or GeH₃ on the centre, in which what changes is the number of GeH₃ groups on the centre", "M(OH) with three M′H₃ groups, one of which leaves, in which what changes is the elements M and M′", "Ge(GeH₃)₂(OH)–GeH₃ with each etchant"], "structures_ang": {"the separate cluster": ["O 1.808 0.984 -0.810", "Ge 0.306 0.133 -0.140", "Ge 0.783 -2.222 -0.567", "Ge 0.159 0.662 2.246", "Ge -1.631 0.958 -1.389", "H 1.740 1.945 -0.694", "H 2.061 -2.662 0.175", "H -0.398 -3.080 -0.070", "H 0.976 -2.472 -2.077", "H 1.419 0.174 2.992", "H 0.029 2.186 2.452", "H -1.077 -0.023 2.864", "H -1.779 2.484 -1.209", "H -2.918 0.277 -0.878", "H -1.479 0.656 -2.895"], "the reactants' complex": ["O 0.197 0.184 -1.393", "Ge 1.207 -1.194 -0.697", "Ge 2.917 -0.126 0.686", "Ge 2.184 -2.346 -2.623", "Ge -0.262 -2.687 0.569", "F -2.990 1.185 0.976", "N -0.622 1.084 2.094", "O -2.234 3.362 -0.259", "O -2.482 -0.251 -1.112", "O 0.451 2.561 -0.092", "H -0.774 -0.005 -1.313", "H 4.029 -1.150 0.998", "H 2.338 0.385 2.020", "H 3.546 1.066 -0.066", "H 3.102 -3.493 -2.152", "H 3.022 -1.370 -3.477", "H 1.075 -2.942 -3.517", "H -1.437 -3.171 -0.307", "H -0.845 -1.997 1.820", "H 0.548 -3.918 1.028", "H -1.622 1.070 1.729", "H -0.247 0.131 2.138", "H -0.057 1.649 1.423", "H -0.583 1.503 3.028", "H -2.482 4.131 0.275", "H -2.588 2.572 0.234", "H -2.722 0.261 -0.286", "H -2.641 -1.181 -0.894", "H -0.442 2.958 -0.204", "H 0.412 1.727 -0.627"], "held point 1": ["O 0.754 1.200 -0.379", "Ge -0.061 0.127 -1.623", "Ge 1.479 -0.409 -3.454", "Ge -1.561 -1.352 -0.373", "Ge 2.304 -2.692 -0.067", "F -1.198 1.366 -2.384", "N 1.280 0.016 2.147", "O -1.275 0.662 3.192", "O -3.211 2.313 -0.754", "O -1.210 2.493 1.187", "H 1.477 1.731 -0.751", "H 1.224 -1.853 -3.907", "H 1.192 0.574 -4.606", "H 2.919 -0.236 -2.950", "H -1.612 -2.702 -1.103", "H -1.033 -1.526 1.056", "H -2.959 -0.706 -0.352", "H 3.533 -1.726 0.312", "H 1.750 -2.709 1.452", "H 3.159 -4.038 0.131", "H 1.461 -0.995 2.030", "H 1.203 0.457 1.204", "H 0.375 0.167 2.649", "H 2.051 0.440 2.671", "H -1.876 -0.056 2.939", "H -1.366 1.338 2.469", "H -3.772 1.549 -0.547", "H -2.573 1.972 -1.414", "H -1.980 2.472 0.574", "H -0.475 2.123 0.651"], "intermediate 1": ["O -0.051 1.574 -0.328", "Ge 0.873 0.634 -1.562", "Ge 3.223 0.349 -0.924", "Ge -0.048 1.243 -3.743", "Ge 1.201 1.202 2.729", "F 0.190 -1.082 -1.306", "N 0.002 -1.986 1.381", "O -2.671 0.821 0.102", "O -2.559 -1.364 -1.657", "O -2.091 -0.473 2.442", "H 0.380 1.535 0.579", "H 3.782 1.713 -0.492", "H 3.285 -0.661 0.232", "H 3.995 -0.183 -2.144", "H -1.580 1.275 -3.619", "H 0.494 2.628 -4.131", "H 0.393 0.188 -4.768", "H 0.025 0.991 3.805", "H 2.185 1.934 3.754", "H 1.826 -0.258 2.963", "H 0.102 -1.730 0.384", "H 0.842 -1.682 1.893", "H -0.110 -3.000 1.472", "H -0.832 -1.485 1.788", "H -2.759 0.058 -0.513", "H -1.759 1.153 -0.076", "H -2.850 -2.198 -1.259", "H -1.584 -1.384 -1.598", "H -1.552 0.146 2.966", "H -2.353 0.040 1.632"], "saddle 1": ["O 0.038 0.207 -0.696", "Ge 0.586 -1.292 0.086", "Ge 1.976 -2.658 -1.401", "Ge -1.180 -2.311 1.452", "Ge 1.116 0.688 -3.555", "F 1.792 -0.689 1.351", "N -2.378 1.141 0.166", "O -1.919 1.112 2.953", "O 0.749 2.642 0.252", "O 0.781 1.500 2.764", "H 0.482 0.387 -1.883", "H 1.123 -3.131 -2.591", "H 2.485 -3.883 -0.619", "H 3.174 -1.838 -1.912", "H -2.555 -1.863 0.924", "H -1.021 -1.870 2.919", "H -1.073 -3.845 1.365", "H 0.944 -0.461 -4.616", "H 2.658 0.971 -3.697", "H 0.530 1.907 -4.361", "H -2.541 2.095 -0.170", "H -2.297 1.143 1.211", "H -3.163 0.547 -0.118", "H -1.471 0.764 -0.238", "H -0.932 1.223 2.941", "H -2.061 0.208 3.272", "H 1.633 2.867 -0.075", "H 0.553 1.745 -0.129", "H 0.802 2.041 1.938", "H 1.169 0.654 2.467"], "the products' complex": ["O 0.483 0.472 -0.366", "Ge 0.726 -1.227 0.168", "Ge 2.734 -2.063 -0.946", "Ge -1.401 -2.428 0.413", "Ge -0.810 -0.744 -3.561", "F 1.273 -0.976 1.911", "N -1.959 1.428 0.155", "O -0.584 0.547 3.396", "O 2.001 2.429 0.707", "O 0.089 3.132 2.551", "H -0.561 -1.963 -2.659", "H 3.194 -3.351 -0.241", "H 3.828 -0.985 -0.847", "H 2.407 -2.355 -2.419", "H -2.518 -1.633 -0.281", "H -1.705 -2.574 1.915", "H -1.264 -3.817 -0.232", "H 0.504 0.034 -3.745", "H -1.867 0.167 -2.915", "H -1.318 -1.223 -4.934", "H -1.968 2.447 0.242", "H -2.312 1.054 1.039", "H -2.639 1.182 -0.567", "H -0.460 0.826 -0.168", "H -0.379 1.465 3.107", "H 0.058 -0.005 2.912", "H 2.767 2.030 1.147", "H 1.514 1.668 0.294", "H 0.795 2.930 1.886", "H -0.627 3.534 2.036"], "held point 2": ["O 1.340 -2.157 0.743", "Ge -0.103 -1.503 -0.260", "Ge -1.230 -3.472 -1.184", "Ge -1.391 -0.467 1.538", "Ge 0.913 -0.079 -1.971", "F -2.384 -0.134 -2.323", "N 2.519 -0.021 2.063", "O -2.465 2.176 -1.472", "O -0.797 2.989 0.476", "O 1.832 2.311 0.682", "H 1.971 -2.637 0.183", "H -2.759 -3.279 -1.180", "H -0.775 -3.747 -2.632", "H -0.892 -4.709 -0.323", "H -2.602 0.306 0.990", "H -0.509 0.489 2.364", "H -1.902 -1.582 2.476", "H 0.408 1.372 -1.948", "H 2.441 -0.066 -1.729", "H 0.661 -0.676 -3.371", "H 2.156 0.007 3.022", "H 3.541 -0.092 2.098", "H -2.417 1.206 -1.841", "H 2.120 -0.860 1.565", "H -1.386 2.652 -0.255", "H -2.378 2.752 -2.245", "H -1.250 2.737 1.295", "H 0.868 2.527 0.588", "H 2.242 0.859 1.560", "H 2.225 3.095 1.093"], "intermediate 2": ["O -0.597 0.872 -0.834", "Ge 0.549 0.338 0.691", "Ge 2.525 1.623 0.085", "Ge 0.525 -2.046 0.204", "Ge -0.888 1.151 2.484", "F 1.889 -0.359 2.358", "N -2.811 -0.640 -1.225", "O -1.769 -1.702 -3.650", "O 2.454 1.239 4.308", "O 0.392 -0.095 -3.133", "H -0.727 1.833 -0.854", "H 2.276 2.498 -1.166", "H 2.953 2.554 1.240", "H 3.710 0.681 -0.224", "H 0.063 -2.834 1.449", "H -0.410 -2.421 -0.966", "H 1.948 -2.526 -0.155", "H -0.247 2.354 3.214", "H -2.258 1.612 1.933", "H -1.141 0.048 3.534", "H -2.932 -1.326 -0.474", "H -2.569 -1.131 -2.115", "H -3.681 -0.111 -1.340", "H -2.003 0.013 -0.995", "H -0.929 -1.192 -3.519", "H -1.512 -2.633 -3.573", "H 2.230 0.628 3.549", "H 1.709 1.857 4.342", "H 0.064 0.302 -2.278", "H 1.190 -0.587 -2.888"], "saddle 2": ["O 0.580 0.339 0.836", "Ge -0.267 1.931 0.494", "Ge -1.069 1.999 -1.822", "Ge -1.555 2.677 2.443", "Ge -2.486 -1.056 0.703", "F 1.250 2.932 0.492", "N -0.446 -1.779 -2.490", "O 1.842 -0.774 -1.351", "O 3.577 -2.277 0.241", "O 2.851 -0.431 2.152", "H -0.162 -0.311 0.949", "H 0.025 1.424 -2.739", "H -2.350 1.158 -1.935", "H -1.364 3.461 -2.203", "H -1.150 1.825 3.658", "H -1.240 4.162 2.708", "H -3.051 2.503 2.142", "H -3.143 -2.243 1.550", "H -3.841 -0.228 0.537", "H -2.648 -1.815 -0.707", "H -0.700 -1.168 -3.275", "H -0.356 -2.742 -2.830", "H 0.468 -1.451 -2.065", "H -1.198 -1.738 -1.779", "H 1.422 -0.310 -0.589", "H 2.489 -1.380 -0.922", "H 3.393 -1.655 0.989", "H 4.518 -2.158 0.040", "H 2.005 -0.106 1.757", "H 2.604 -0.790 3.017"]}, "run_times": ["search by a learned potential (OrbMol-v2) plus a model of solvation (30 atoms): 532 s on 32 vCPUs (AMD EPYC).", "convergence of saddles, with the descents to their ends, by B3LYP-D4 in C-PCM water, in PySCF, 8 runs (30 atoms): 212 to 2,277 s each on 16 vCPUs (AMD EPYC, Intel Xeon).", "relaxation of the lowest candidates by B3LYP-D4 in C-PCM water, in PySCF, 5 runs (30 atoms): 153 to 995 s each on 16 vCPUs (AMD EPYC, Intel Xeon).", "vibrations by B3LYP-D4 in C-PCM water, in PySCF, 8 runs (30 atoms): 1,002 to 1,722 s each on 32 vCPUs (AMD EPYC, Intel Xeon).", "def2-TZVPD single points in PySCF, in four functionals in SMD water, and in ωB97M-V also in C-PCM and a vacuum, 10 runs (30 atoms): 765 to 1,937 s each on 8 vCPUs (AMD EPYC, Intel Xeon).", "search by a learned potential (OrbMol-v2) plus a model of solvation, 3 runs (12 to 15 atoms): 31 to 397 s each on 16 vCPUs (AMD EPYC).", "relaxation of the lowest candidates by B3LYP-D4 in C-PCM water, in PySCF (15 atoms): 80 s on 8 vCPUs (AMD EPYC).", "vibrations by B3LYP-D4 in C-PCM water, in PySCF, 2 runs (12 to 15 atoms): 124 to 257 s each on 16 vCPUs (AMD EPYC).", "relaxation of the lowest candidates by B3LYP-D4 in C-PCM water, in PySCF, 4 runs (2 to 15 atoms): 12 to 152 s each on 4 vCPUs (AMD EPYC).", "vibrations by B3LYP-D4 in C-PCM water, in PySCF, 3 runs (2 to 15 atoms): 7 to 250 s each on 4 vCPUs (AMD EPYC).", "search by a learned potential (OrbMol-v2) plus a model of solvation, 2 runs (2 to 5 atoms): 11 to 15 s each on 4 vCPUs (AMD EPYC).", "def2-TZVPD single points in PySCF, in four functionals in SMD water, and in ωB97M-V also in C-PCM and a vacuum, 5 runs (2 to 15 atoms): 11 to 275 s each on 4 vCPUs (AMD EPYC)."]}